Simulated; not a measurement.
{"property": "XPS core-level shifts at a defect", "host": "α-Al₂O₃", "formula": "Al2O3", "space_group": "R-3c", "defect": "a vacancy of O", "symbol": "v_O(0)", "charge": 0, "series": ["Core-level shifts of the host's atoms around native defects in α-Al₂O₃"], "method": "Every value is calculated by DFT, and not measured, in the plane-wave PAW program VASP 6.6.1. The cell has 190 sites, on a lattice from r²SCAN in our DFT code, with one mean-value k-point, a cutoff of 410 eV and the PAW files Al_GW and O. The start is the lowest state of this charge in an earlier search of many sites, shapes and spins, in r²SCAN and HSE06. Its relaxation is in the meta-GGA r²SCAN, as a closed shell. That state's bonds, charges and core levels are used to choose at most three atoms, within 5.5 Å of the defect. On that structure, r²SCAN, the screened hybrid HSE06 and the GGA PBEsol give each one's binding energy as the difference of two total energies (ΔSCF), without and with a whole core hole. Its electron leaves the cell, the valence electrons relax, and the atoms and the other core electrons are held. The hole has no spin, and there is no spin–orbit coupling. Such an energy holds a constant of the PAW file, so only its shift is given, from a reference in the same supercell. Our own code aligns each cell with the perfect one by its far atoms' core levels, and takes out the potential of a charged defect's images, as Kumagai and Oba's point charges (Phys. Rev. B 89, 195205) in the crystal's calculated static permittivity. Bader charges are from critic2, with the smooth valence density summed in the whole density's basins, so they can differ from all-electron ones. The warm-ups start from neutral atoms' density, which in a charged cell draws a harmless warning from VASP's mixer (BRMIX).", "definitions": "A positive shift is to a higher binding energy. It's that between two peaks of one sample, with one Fermi level, in the limit of few defects. A defect that moves the Fermi level also moves all the peaks together, which isn't counted. A charged defect's own potential is counted, with no screening by free carriers or by a nearby defect of the other sign. The initial-state part is from the Kohn–Sham core level in the ground state, and the screening part is the rest, which is negative where the electrons screen the hole better than at the reference. The final state is the one that an SCF with a closed shell reached, and there are no satellites, widths or intensities. Few atoms lie beside a dilute defect, so a shift doesn't show that its peak could be seen. A small v is a vacancy.", "lab_check": "This method missed its lab check, whose mark was a mean miss of 25%. On 36 shifts of a host's atom with one or two known bonds changed, r²SCAN's mean miss was 0.63 eV, or 56% of the measured shifts' mean size (59% in HSE06 and 52% in PBEsol). Of the 34 that were measured at 0.3 eV or more, it gave 33 the right sign and 1 almost no shift, but it gave the smaller shift of Si–H in silicon the wrong sign. All are lines of O, C, Si, Ge or As, so no metal's line was checked, and none was measured at a lone defect in a bulk crystal. They are of the same bond at a surface, at an interface or in a film, where its strain, screening and charge differ. Our shift was too large in 13 of the 14 where our defect was charged (mostly O–H), and too small in 15 of the 22 where it was neutral. On 6 shifts between two forms of a guest, mostly in heavily doped or implanted samples, r²SCAN's mean miss was 2.55 eV (89%), with every sign right. Most of that miss is from two shifts in SiO₂ between forms of opposite charge, which it made about 2.5 times too large.", "known_error": "In our tests in r²SCAN, a cell about twice as large moved 35 shifts at 16 charged defects by a mean 0.02 eV (1.5% of their mean size) and at most 0.08, and 12 shifts at 6 neutral ones by a mean 0.04 eV (6%) and at most 0.15, at a deep defect in silicon. A cutoff of 600 eV with harder PAW files for the light elements moved 20 shifts by a mean 0.01 eV (0.7%). Like atoms' core levels in the perfect cells differ by up to 0.04 eV, and mostly by under 0.01, so a shift of under 0.1 eV means little. Searching 61 defects again, with three times the random moves, found a lower state at 7 of their 183 stable charges (4%).", "notes": ["Any electrons in the empty site are counted in its neighbours' Bader charges, and can be shared out unevenly among like atoms, so only their sum is reliable.", "In our tests on a few gas molecules, the frozen core of this PAW file for Al put two Al 2p shifts a mean 0.15 eV (12%) off all-electron ΔSCF's in PySCF."], "lines": [{"line": "Al 2p", "atom": "Al2", "which": "the Al whose bonds the defect changes most, or one of several such, which is on or near a site of its own, 1.8 Å from the nearest part of the defect", "neighbours_in_r²SCAN": "5 O at 1.87 to 2.05 Å", "Bader_charge_in_r²SCAN_e": 1.83, "against": "the line of Al in the perfect crystal", "shift_eV": {"r²SCAN": -0.54, "HSE06": -0.48, "PBEsol": -0.45}, "agreement_between_methods": "The three methods agree on the sign. They span 0.09 eV, or 18% of their mean size.", "parts_in_r²SCAN_eV": {"initial_state": 0.03, "screening": -0.57}, "alignment_and_images_included_in_r²SCAN_eV": -0.04, "reference_sites_in_r²SCAN": [{"neighbours": "6 O at 1.86 to 1.97 Å", "Bader_charge_e": 2.51}]}, {"line": "O 1s", "atom": "O6", "which": "of the O at and around the defect, the one with the largest initial-state shift, which is on or near a site of its own, 2.5 Å from the nearest part of the defect", "neighbours_in_r²SCAN": "4 Al at 1.86 to 1.96 Å", "Bader_charge_in_r²SCAN_e": -1.7, "against": "the line of O in the perfect crystal", "shift_eV": {"r²SCAN": -0.01, "HSE06": -0.01, "PBEsol": -0.02}, "agreement_between_methods": "The three methods agree that it's within 0.1 eV of zero. They span 0.01 eV.", "parts_in_r²SCAN_eV": {"initial_state": 0.18, "screening": -0.19}, "alignment_and_images_included_in_r²SCAN_eV": -0.04, "reference_sites_in_r²SCAN": [{"neighbours": "4 Al at 1.86 to 1.97 Å", "Bader_charge_e": -1.67}]}], "structure_in_r²SCAN": {"shape": "A 4-fold site of O is empty.", "largest_force_eV_per_Å": 0.02, "triplet_above_the_closed_shell_at_this_structure_and_k_point_eV": 4.05, "nearest_and_most_shifted_atoms": {"columns": "atom, x, y and z (Å from the defect's middle), Bader charge (e), and initial-state shift (eV; Al 2p and O 1s) from its own site in the perfect crystal, or for one of the defect's own atoms from its reference", "rows": ["Al1 -0.884 1.301 -0.792 +1.83 +0.03", "Al2 -0.885 -1.301 0.793 +1.83 +0.03", "Al3 1.472 0.001 1.331 +2.44 +0.01", "Al4 1.473 0.000 -1.332 +2.44 +0.01", "O5 2.174 -1.254 -0.002 -1.70 +0.18", "O6 2.174 1.255 0.001 -1.70 +0.18", "O7 0.543 -1.363 2.164 -1.70 +0.09", "O8 0.544 1.363 -2.164 -1.70 +0.09", "O9 0.726 1.480 2.159 -1.68 +0.06", "O10 0.727 -1.480 -2.159 -1.68 +0.06", "O11 -1.650 0.101 -2.164 -1.68 +0.02", "O12 -1.651 -0.101 2.164 -1.68 +0.02", "O13 -0.192 2.848 0.004 -1.68 +0.01", "O14 -0.192 -2.847 -0.004 -1.68 +0.01", "O15 -2.576 1.258 0.003 -1.68 -0.01", "O16 -2.576 -1.258 -0.003 -1.68 -0.01", "O17 -1.648 2.623 -2.166 -1.67 -0.12", "O18 -1.649 -2.623 2.166 -1.67 -0.12", "Al19 3.842 -1.374 0.845 +2.51 +0.07", "Al20 3.842 1.376 -0.845 +2.51 +0.07"]}, "primitive_cell_Å": ["-4.7596 0.0000 0.0000", "2.3798 -4.1219 0.0000", "-2.3798 1.3740 4.3321"], "supercell_matrix": [[-2, -3, -1], [0, 2, -1], [3, 0, -1]], "nearest_image_Å": 12.7}, "run_times": ["r²SCAN relaxation in VASP, with core levels and a triplet's single point (189 atoms): 933 s on 16 vCPUs (AMD EPYC).", "r²SCAN relaxation of the perfect cell in VASP, with core levels and Bader charges (190 atoms): 284 s on 16 vCPUs (AMD EPYC).", "r²SCAN single point in VASP, and its Bader charges in critic2, 2 runs (189 to 190 atoms): 191 to 226 s each on 16 vCPUs (AMD EPYC).", "r²SCAN single points without a core hole and with each, in VASP, from a semilocal warm-up, 3 runs (189 to 190 atoms): 305 to 498 s each on 16 vCPUs (AMD EPYC).", "HSE06 single point without a core hole, in VASP, from a semilocal warm-up, 2 runs (189 to 190 atoms): 979 to 1,282 s each on 16 vCPUs (AMD EPYC).", "HSE06 single point with a core hole, in VASP, from a semilocal warm-up, 4 runs (189 to 190 atoms): 894 to 1,133 s each on 16 vCPUs (AMD EPYC, Intel Xeon).", "PBEsol single points without a core hole and with each, in VASP, from a semilocal warm-up, 3 runs (189 to 190 atoms): 177 to 247 s each on 16 vCPUs (AMD EPYC).", "PBEsol single point without a core hole, in VASP, from a semilocal warm-up (190 atoms): 63 s on 16 vCPUs (Intel Xeon)."]}